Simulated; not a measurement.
{"formula": "RbSmTe2", "space_group": "R-3m", "property": "electronic permittivity and Born charges", "method": {"name": "HSE06 perturbation theory, with the ions held, on the structure from r²SCAN+rVV10", "program": "our DFT code", "known_error": "In our tests of HSE06 on 19 crystals without moments, the electronic permittivity was typically 2% from the measured one, and at worst 35% too low, but no tested crystal had 4f in the core."}, "notes": ["The indices and the reflectance, at normal incidence, hold well below the gap and above the vibrations, and the polarisability is by Clausius and Mossotti's relation. A single permittivity is a mean over directions, and the single index and the reflectance follow from the mean electronic permittivity. The principal indices are listed lowest first, and the birefringence is their spread.", "Tensors have x along a and y in the plane of a and b, and a Born tensor is that of the atom at its site's listed position, with a row for each direction of the field.", "The structure's stability wasn't tested in HSE06.", "The values leave out spin–orbit coupling.", "The remaining notes are on the crystal's structure and ground state.", "Sm is calculated as trivalent, with its 4f electrons held in the core, so their moment and levels are left out. Its PAW file is pslibrary's, regenerated with an added f projector that was set by agreement with VASP.", "Sm's empty 4f level may really lie below the conduction band, and narrow the gap.", "The gap in r²SCAN+rVV10 is typically 20 to 30% too narrow, by our tests.", "With spin–orbit coupling a gap in r²SCAN+rVV10 is usually too narrow, so it needn't be nearer the real one than the gap without.", "The ground state's values with spin–orbit coupling are our DFT code's without it, plus the changes that VASP finds in r²SCAN, since our DFT code can't add it with our PAW files that hold 4f electrons in the core."], "caution": "The crystal's structure or ground state is in some doubt; see the notes after the results.", "values": {"electronic_permittivity": 5.74, "refractive_index": 2.4, "principal_refractive_indices": [2.155, 2.509, 2.509], "birefringence": 0.353, "reflectance_below_the_gap": 0.169, "electronic_polarisability_Å3_per_formula_unit": 22.2, "electronic_permittivity_tensor": [[6.29, 0, 0], [0, 6.29, 0], [0, 0, 4.65]], "born_charges_e": [{"site": "Rb", "mean": 1.3, "tensor": [[1.01, 0, 0], [0, 1.01, 0], [0, 0, 1.9]]}, {"site": "Sm", "mean": 3.55, "tensor": [[4.47, 0, 0], [0, 4.47, 0], [0, 0, 1.71]]}, {"site": "Te", "mean": -2.43, "tensor": [[-2.74, 0, 0], [0, -2.74, 0], [0, 0, -1.8]]}]}, "structure": {"cell": {"a": 4.555, "c": 25.334}, "sites": [["Rb", "3a", 0, 0, 0], ["Sm", "3b", 0, 0, 0.5], ["Te", "6c", 0, 0, 0.2352]], "relaxed_in": "r²SCAN+rVV10", "starting_structure": "a calculated one from the Materials Project"}, "ground_state": {"method": "r²SCAN+rVV10", "program": "our DFT code", "energy_above_hull_meV_per_atom": 0, "magnetic_order_without_4f_moments": "none"}, "notes_on_the_results": {"notes": ["The field's first k-mesh was too coarse, so HSE06's response is from a finer one.", "The remaining notes are on the crystal's structure and ground state.", "The ground state's band edges weren't searched for again with spin–orbit coupling, so its gap with that may be too wide."]}, "run_times": {"this_property": ["Our DFT code, HSE06 single point (4 atoms, 32 k-points): 11 s on 16 vCPUs (AMD EPYC).", "Our DFT code, HSE06 DFPT permittivity and Born charges with their ground state (4 atoms, 32 k-points): 3.0 min on 16 vCPUs (AMD EPYC).", "Our DFT code, HSE06 DFPT permittivity and Born charges with their ground state (4 atoms, 108 k-points, 864-point k-mesh for the field's response in a reduced basis, 1,176-point k-mesh for the sum of the electric susceptibility, 3×3×3 k-mesh for the exact exchange in that response): 9.1 min on 32 vCPUs (Intel Xeon).", "Our DFT code, r²SCAN DFPT permittivity and Born charges with their ground state, 2 runs (4 atoms): 66 s (32 k-points) and 4.8 min (108 k-points, 864-point k-mesh for the field's response in a reduced basis, 1,176-point k-mesh for the sum of the electric susceptibility) on 4 vCPUs.", "Together these used 6.1 vCPU-hours."]}}